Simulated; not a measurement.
{"formula": "Hf0.5Zr0.5S3", "space_group": "P2_1/m", "property": "random alloy", "of": {"alloy": "Hf1-xZrxS3", "x": 0.5}, "method": {"name": "r²SCAN+rVV10 on a special quasirandom cell of 120 atoms, at 0 K and without the entropy of mixing; the gap is HSE06's without spin–orbit coupling, self-consistent on one k-point, plus what a dense mesh adds in the end members, and with degenerate band edges averaged", "program": "The DFT code, and icet 4.0 for the arrangement", "known_error": "In our tests on 150 semiconductors to which it gave 1 to 4 eV, HSE06 missed the measured gap by 0.3 eV on average, and was up to about 1 eV too narrow in ionic ones; in 15 alloys, mostly of tetrahedral semiconductors, its bowing was 0.2 eV off on average."}, "notes": ["The distances are means over each shared site's 8 nearest atoms.", "The formation energy is relative to hcp Hf, ω-Zr (lower in r²SCAN+rVV10 than its usual form) and orthorhombic S₈.", "Coordinates of k are in the reciprocal axes of the conventional cell."], "structure": {"cell": {"a": 5.127, "b": 3.617, "c": 9.002, "beta": 97.38}, "sites": [[{"Hf": 0.5, "Zr": 0.5}, "2e", 0.2153, 0.25, 0.3454], ["S", "2e", 0.0284, 0.25, 0.8279], ["S", "2e", 0.6245, 0.25, 0.8308], ["S", "2e", 0.7376, 0.25, 0.4461]], "relaxed_in": "r²SCAN+rVV10", "starting_structure": "one between the relaxed HfS3 and ZrS3, both begun in the structure of HfS3, which is a calculated one from the Materials Project"}, "values": {"band_gap_eV": 1.96, "band_gap_with_spin_orbit_eV": 1.96, "gap_type": "indirect", "valence_top_at": "near k = (0.2, 0, −0.05)", "conduction_bottom_at": "zone-boundary point k = (0, 0, 0.5)", "least_direct_gap_eV": 2.03, "gaps_to_the_conduction_edge_at_other_points_eV": {"Γ": 2.0, "zone-boundary point k = (0.5, 0, 0)": 2.35}, "bowing_at_this_x_eV": 0.05, "end_members_gaps_in_this_structure_eV": {"HfS3": 1.97, "ZrS3": 1.98}, "mixing_energy_meV_per_atom": 0.1, "interaction_parameter_eV_per_shared_site": 0.002, "formation_energy_eV_per_atom": -1.416, "density_g_per_cm3": 4.63, "volume_Å3_per_atom": 20.69, "volume_above_vegards_law_percent": 0.1, "mean_nearest_neighbour_distances_Å": {"Hf–S": 2.62, "Zr–S": 2.64}}, "ground_state": {"method": "r²SCAN+rVV10", "program": "dft", "energy_above_hull_meV_per_atom": 0}, "notes_on_the_results": {"notes": ["The structure is the supercell's average, in HfS3's symmetry, and the atoms lie up to 0.04 Å from its sites. A learned potential took the relaxation's first steps, and DFT finished it.", "Another structure of this formula, one from the Materials Project in space group Pm, is level with the crystal, and has nearly the same volume."]}, "run_times": {"this_property": ["r²SCAN+rVV10 single point, 2 runs (8 atoms): 5 s (40 k-points) and 16 s (60 k-points, spin-polarised) on 4 vCPUs.", "r²SCAN+rVV10 relaxation, 2 runs (8 atoms): 10 s (60 k-points, 7 steps) and 31 s (252 k-points, 4 steps) on 4 vCPUs (Intel Xeon).", "r²SCAN+rVV10 single point with band energies (8 atoms, 60 k-points, bands at 126 k-points): 14 s on 16 vCPUs (Intel Xeon).", "r²SCAN+rVV10 single point with band energies, 2 runs (8 atoms, 60 k-points): 8 s (bands at 32 k-points) and 17 s (bands at 11 k-points) on 4 vCPUs.", "r²SCAN+rVV10+SOC single point with band energies (8 atoms, 40 k-points, bands at 12 k-points): 23 s on 4 vCPUs (Intel Xeon Platinum 8488C).", "The learned potential PET-MAD, first guess at the structure, which DFT may not use (8 atoms): 11 s on 4 vCPUs (AMD EPYC).", "r²SCAN+rVV10 single point, 3 runs (8 atoms): from 5 s (120 k-points) to 7 s (60 k-points, spin-polarised) on 4 vCPUs (AMD EPYC), summing to 18 s.", "r²SCAN+rVV10 relaxation (8 atoms, 60 k-points, 8 steps): 9 s on 4 vCPUs (AMD EPYC).", "r²SCAN+rVV10 relaxation, 2 runs: 6 s (8 atoms, 210 k-points, 3 steps) and 2.5 min (120 atoms, 2×2×2 k-mesh, 7 steps) on 16 vCPUs (AMD EPYC).", "r²SCAN+rVV10 single point with band energies, 2 runs: 3 s (8 atoms, 60 k-points, bands at 125 k-points) and 55 s (120 atoms, 1 k-point, bands at 4 k-points) on 16 vCPUs.", "r²SCAN+rVV10 single point with band energies, 4 runs (8 atoms): from 3 s (60 k-points, bands at 10 k-points) to 4 s (60 k-points, bands at 38 k-points) on 4 vCPUs (AMD EPYC), summing to 13 s.", "The learned potential PET-MAD, relaxations of the shaken end members, with the choice of their supercell (120 atoms): 53 s on 4 vCPUs (AMD EPYC).", "HSE06 single point with band energies, 4 runs (8 atoms, bands at 5 k-points): from 10 s to 30 s (both of those: 15 k-points) on 16 vCPUs, summing to 77 s.", "icet and the learned potential PET-MAD, search for a special quasirandom structure, and its relaxation to start DFT from (120 atoms): 38 s on 4 vCPUs (AMD EPYC).", "r²SCAN+rVV10+SOC single point with band energies, 2 runs (8 atoms, 15 k-points, bands at 5 k-points): 5 to 7 s each on 4 vCPUs (AMD EPYC).", "HSE06 single point with unfolded bands (120 atoms, 1 k-point, bands at 4 k-points): 26 min on 32 vCPUs (AMD EPYC).", "Together these used 16 vCPU-hours.", "Of these, the runs added for a random alloy's supercell (methods run: r²SCAN+rVV10, a learned potential, HSE06, r²SCAN+rVV10+SOC) used 16 vCPU-hours.", "A calculation may also rest on runs that weren't added for it.", "Its runs, timed or not, include those on its pure end members."]}}